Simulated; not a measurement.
{"formula": "Sr4Pt2Al3", "space_group": "C2/m", "property": "plasma frequency and Fermi velocity", "method": {"name": "r²SCAN", "program": "The DFT code and BoltzTraP2 26.3.1", "known_error": "In our tests on 28 metals, its plasma frequencies missed the measured ones by 13% in the median and were mostly too high, most of all in the magnets Fe and FeSn, at 1.7 and 2.6 times the measured."}, "notes": ["BoltzTraP2 interpolated the bands from 1897 irreducible k-points. The sums over the Fermi surface are at 300 K, without spin–orbit coupling. The plasma frequency is Drude's, unscreened. All electrons are taken to have one mean free path λ, which isn't calculated. Correlations that make electrons heavier are left out."], "structure": {"cell": {"a": 16.842, "b": 4.109, "c": 7.629, "beta": 108.25}, "sites": [["Sr", "4i", 0.232, 0, 0.1892], ["Sr", "4i", 0.4203, 0, 0.6149], ["Pt", "4i", 0.4137, 0, 0.0513], ["Al", "2a", 0, 0, 0], ["Al", "4i", 0.0956, 0, 0.7616]], "relaxed_in": "r²SCAN", "starting_structure": "a calculated one from the Alexandria database"}, "values": {"plasma_frequency_eV": 2.87, "rms_fermi_velocity_1e5_m_per_s": 4.67, "resistivity_times_mean_free_path_1e-16_ohm_m2": 30.9, "lowest_plasma_frequency_eV": 2.29, "highest_plasma_frequency_eV": 3.65, "resistivity_times_mean_free_path_along_best_axis_1e-16_ohm_m2": 21.5, "resistivity_times_mean_free_path_along_worst_axis_1e-16_ohm_m2": 46.5}, "ground_state": {"method": "r²SCAN", "program": "dft", "energy_above_hull_meV_per_atom": 87, "magnetic_order": "none"}, "notes_on_the_results": {"notes": ["The plasma frequency is 3.65 eV along b, 2.49 at 8° from [10−1] and 2.29 at 28° from the normal to the ab plane, with a root mean square of 2.87. On their own k-mesh, these sums have 0.40 states per eV and atom at the Fermi level.", "The resistivity times λ is 21.5 × 10⁻¹⁶ Ω m² along b, 34.1 at 13° from [10−1] and 46.5 at 30° from [101], with a harmonic mean of 30.9."]}, "run_times": {"this_property": ["r²SCAN single point with band energies, 7 runs (9 atoms, 200 k-points): from 7 s (bands at 86 k-points) to 59 s (bands at 1,897 k-points) on 16 vCPUs, summing to 2.3 min.", "BoltzTraP2, band interpolation and Boltzmann transport, 4 runs (9 atoms): from 3 s (5 bands, 86 irreducible k-points) to 22 s (6 bands, 1,897 irreducible k-points) on 4 vCPUs, summing to 34 s.", "Together these used 39 vCPU-minutes."]}}